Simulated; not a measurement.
{"material": "amorphous SiO₂/largely crystalline HfO₂ with an oxide layer of 50% Al and 50% Ti, at 3.6×10¹⁴ cations/cm²", "family": "thinner and thicker dipole layers between amorphous silica and largely crystalline hafnia", "design": {"dopant": "Al", "codopant": "Ti", "share": 50, "cations": 4}, "added_cations_1e14_per_cm2": {"Al": 1.81, "Ti": 1.81}, "method": "Learned potentials made this structure. NEP89 quenched the two films, and PET-MAD relaxed them, and then, with every mass set to 25 u, melted the middle of the stack at 5000 K, held it at 3200 K for 4.5 ps, cooled it to 1400 K in 9 ps and then to 100 K, and relaxed it. r²SCAN in our DFT code at 500 eV (PAW, Γ point, dipole correction) then relaxed it for up to 12 steps, towards 0.12 eV/Å. Atoms tagged 0 stayed where the potentials put them, and those tagged 2 moved as one body. The undoped stacks' and crystalline oxides' values were calculated beforehand in our DFT code, with the same PAW files. A threshold shift is the vacuum step of a blank, which is the same stack with a layer of HfO₂, less this stack's. The blank's layer has as many cations as this one. What HSE06 adds to the blank is taken from a blank with eight. No cell was tested for whether bonds still join the silica to the hafnia.", "check_against_measurements": {"summary": "At these doses this method failed its check, on La, Al and Y. With 4 cations their shifts from the blank were 0.165 V off (root mean square), where predicting no shift gives 0.166, and with 12 they were 0.37 V off, against 0.29. From the stack with no layer, which wasn't the check's zero, they were 0.05 and 0.20 V off. At both doses the three came out in the measured order, and differences between them were 0.04 and 0.31 V off, against 0.26 and 0.47 for predicting none. The measured values were interpolated or scaled from other doses. The other elements, and the gap, thickness and energy, are unchecked.", "properties": {}}, "limits": "There is no silicon channel, gate metal or fixed charge, and the layer was put at the interface by hand. The potentials have no explicit long-range electrostatics. PET-MAD's energies favour large dipoles more than r²SCAN's do, so it probably exaggerates differences between layers. The slab's free faces can set its gap. The melt's height is fixed by an assumed volume for each oxide, which the added thickness mostly repeats.", "zero_of_the_shifts": "The blank only adds HfO₂ to HfO₂, which should shift nothing, yet its vacuum step lies 0.21 ± 0.05 V from that of the stack with no layer, for an unknown cause. So the zero of these shifts is unsure by about that much, and those from the blank were mostly more negative than the measured ones.", "cells": 127, "threshold_shift_V": {"mean": 0.027, "standard_error": 0.071}, "added_thickness_angstrom": {"mean": 1.157, "standard_error": 0.021}, "slab_gap_r2SCAN_plus_HSE06_opening_eV": {"mean": 4.638, "standard_error": 0.051}, "energy_per_cation_from_crystalline_oxide_eV": {"mean": 0.302, "standard_error": 0.063}, "single_cells_shifts_V": [0.04, 0.41, 0.25, -0.3, 0.18, 0.39, -0.77, -0.12, -0.4, 0.09, -0.62, 0.27, 0.11, 0.1, -0.37, 0.42, -0.02, -0.36, 0.39, 0.68, 0.17, -0.53, -0.76, 0.54, -0.81, 0.42, 0.45, -0.86, 0.21, 0.46, 1.36, 1.08, -0.77, 0.7, -3.06, 0.32, -0.14, 0.11, -0.89, -0.24, -0.37, 0.49, -0.47, -0.22, 0.27, 0.18, -0.32, 1.16, -2.46, 1.52, -0.49, -0.51, 0.56, -0.6, 0.64, -0.28, -0.47, -0.03, -0.02, 0.69, 0.48, 1.2, -0.4, -1.28, 0.3, 0.21, 0.69, 0.28, -0.22, 0.13, 0.23, 3.09, -0.21, 0.09, -1.41, -0.62, -0.5, 0.42, -0.6, 0.82, 0.82, 0.65, -0.13, -0.96, -0.06, 0.31, -1.32, -0.13, -0.97, 0.95, -0.15, 0.63, 1.88, 1.07, 0.81, -1.03, 0.22, 0.11, 0.28, 0.09, -0.1, -0.26, 0.17, 0.42, -0.05, -0.51, -0.05, 0.01, -2.24, -0.47, -0.2, -0.98, 0.07, 1.19, 0.37, -0.89, 0.2, -0.9, -0.01, 0.2, -0.17, 0.82, 1.47, 0.04, -0.7, 1.71, 1.1], "report": "Means over 127 cells, each ± its standard error. Learned potentials melted, quenched and relaxed them, and r²SCAN relaxed their middles further.\nLeft out: 1 because the gap was under 0.2 eV.\nThreshold shift from the blank: +0.03 ± 0.07 V. Single cells scatter by 0.80 V, with quartiles of −0.40, +0.09 and +0.42 V.\nThat is a dipole of +0.02 ± 0.05 D for each added cation, counted positive where the hafnia's side is positive.\nFrom the stack with no layer, the shift would be +0.24 ± 0.07 V. At this dose that zero came nearer the measurements, on the three elements that were compared.\nFormal ionic charges on the same atoms, with no electronic screening, would give −0.16 ± 0.28 V from the blank.\nIn 4 of the cells, HSE06 at fixed atoms moves the shift by −0.00 ± 0.00 V. That isn't included.\nMeasured with Al alone, in other stacks: +40 mV for each 10¹⁴/cm² (Suarez-Segovia et al., IEEE Electron Device Letters), and +0.12 V for 0.56 nm of its oxide (Zheng et al., IEEE Transactions on Electron Devices, 2022).\nMeasured with Ti alone, in other stacks: about +0.25 V for 1 nm of its oxide (Maeng et al., Applied Physics Letters 96, 082905, 2010).\nAl: effective coordination number 4.1, with Al–O bonds of 1.79 Å. Of its oxygens, 41% also bind Si and 64% Hf. Its depths have a standard deviation of 1.7 Å.\nTi: effective coordination number 4.1, with Ti–O bonds of 1.86 Å. Of its oxygens, 38% also bind Si and 62% Hf. Its depths have a standard deviation of 1.6 Å.\nAgainst the stack with no layer, Si–O–Si bridges change by −1.7 ± 0.2 a cell, and oxygens on just one Si by +3.4 ± 0.4. Against the blank, whose HfO₂ itself opens about two bridges, they change by −0.2 ± 0.2 and +0.3 ± 0.4.\nThickness added to the stack with no layer: +1.16 ± 0.02 Å. The melt was held 1.07 Å taller, by an assumed 29.5 Å³ for each added cation with its oxygen, so this thickness mostly repeats an input.\nGap of the whole slab: 4.64 ± 0.05 eV, against 5.13 in the blank. It is r²SCAN's mean of 3.35 eV, plus the 1.29 eV that HSE06 adds in 4 of the cells.\nIn r²SCAN the highest filled state lies 95% on O, with 35% in the two unmelted outer layers. In r²SCAN the lowest empty state lies 66% on Ti, 23% on O, 8% on Hf, with 9% in the two unmelted outer layers. A state's shares are as our DFT code divides it among the atoms, and another division would give other shares.\nEnergy to take in a cation from Al₂O₃ (space group 167, relaxed in r²SCAN in VASP) and TiO₂ (space group 136, relaxed in r²SCAN in VASP): +0.30 ± 0.06 eV. It includes what the fast quench leaves in the glass.\nThe blank's layer has as many cations as this one. What HSE06 adds to the blank is taken from a blank with eight. No cell was tested for whether bonds still join the silica to the hafnia.\nr²SCAN's root mean square force on the melted atoms was 0.17 eV/Å before it relaxed them. The largest force left in a cell has a median of 0.10 eV/Å, and is at most 2.35.", "run_times": ["melt and quench of 2 cells with the learned potential PET-MAD, 64 runs (155 atoms): 1,878 to 4,129 s each on 4 vCPUs (AMD EPYC, Intel Xeon).", "r²SCAN relaxation in our DFT code, 128 runs (155 atoms): 105 to 705 s each on 16 vCPUs (AMD EPYC, Intel Xeon).", "HSE06 single point in our DFT code, 4 runs (155 atoms): 358 to 824 s each on 16 vCPUs (AMD EPYC, Intel Xeon)."]}